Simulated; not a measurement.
{"formula": "BaLaCuSi3", "space_group": "Fmmm", "property": "orbital make-up of the electronic states", "method": {"name": "r²SCAN, with Löwdin's projections of the states", "program": "our DFT code", "known_error": "In our tests on 61 crystals, our DFT code and VASP agreed within 0.05 eV on a centre and 1 point on a share nine times in ten, but another choice of orbitals often changes a share by 10 to 60% of itself, and typically moves a centre by 0.1 eV, or by 0.3 for an early metal's d and 0.7 for a metal's p."}, "notes": ["Our DFT code projects the states on free atoms' orbitals, made orthogonal by Löwdin's method, and our own script averages over energy, so counts and shares are approximate.", "A shell's centre is the mean energy of the middle 80% of its filled states, over all its element's atoms, and its marks are the means around their 10% and 90% points. Its count includes its share of the bonds, so a formally empty shell has one too.", "Energies are from the Fermi level, and states are counted down to −12 eV, or −17 for Ba 5p, La 5d and Si 3p. A shell may have gaps between its marks, so its centre is a mean and needn't be a level. Weight in a distant band can pull a mark far out, and the centre too.", "Densities of states are of both spins, and are converged to about 5%, except beside narrow peaks and in dips. Those at the Fermi level are averaged over about 0.1 eV, so beside a steep edge they take in its tail.", "The rest of the states lies in shells that aren't named, such as most elements' outer s, or in no orbital, as between the atoms. Most metals' empty p shells aren't projected on, so their neighbours' counts and shares take in part of that weight.", "The empty d shell of Ba is projected on for the shares, and not for the counts.", "The d shells of Ba and La are wide enough to take in part of the neighbours' states, so their weight in the filled states and at the Fermi level can be too high.", "The f shell of La is empty in the free atom, so its count is mixed in from other states, and its weight in the filled states and at the Fermi level depends much on the projection.", "These states are calculated without spin–orbit coupling, which would split Ba 5p."], "values": {"filled_shells": {"Ba 5p": {"electrons_per_atom": 6.0, "centre_eV": -13.17, "lower_mark_eV": -13.5, "upper_mark_eV": -11.5}, "La 5d": {"electrons_per_atom": 2.2, "centre_eV": -2.02, "lower_mark_eV": -7.1, "upper_mark_eV": -0.2}, "La 4f": {"electrons_per_atom": 0.1, "centre_eV": -1.85, "lower_mark_eV": -5.1, "upper_mark_eV": -0.3}, "Cu 3d": {"electrons_per_atom": 9.7, "centre_eV": -3.42, "lower_mark_eV": -4.1, "upper_mark_eV": -2.5}, "Si 3p": {"electrons_per_atom": 3.2, "centre_eV": -2.7, "lower_mark_eV": -6.8, "upper_mark_eV": -0.7}}, "states_at_the_fermi_level_per_eV_per_atom": 0.43, "mean_states_per_eV_per_atom_in_ranges_from_the_fermi_level": {"−1.5 to 0 eV": 0.51, "−0.3 to 0 eV": 0.47, "0 to 0.3 eV": 0.39, "0 to 1.5 eV": 0.41}, "shares_at_the_fermi_level_percent": {"La 5d": 45, "Si 3p": 23, "Ba 5d": 17, "Cu 3d": 4, "La 4f": 2, "the rest": 9}, "states_at_the_fermi_level_per_eV_per_atom_of_its_element": {"Ba 5d": 0.45, "La 5d": 1.17, "La 4f": 0.059, "Cu 3d": 0.092, "Si 3p": 0.2}}, "structure": {"cell": {"a": 8.297, "b": 9.47, "c": 14.236}, "sites": [["Ba", "8h", 0, 0.2467, 0], ["La", "8f", 0.25, 0.25, 0.25], ["Cu", "8i", 0, 0, 0.3328], ["Si", "8i", 0, 0, 0.1721], ["Si", "16n", 0.2476, 0, 0.4124]], "relaxed_in": "r²SCAN", "starting_structure": "a calculated one from the Open Quantum Materials Database"}, "ground_state": {"method": "r²SCAN", "program": "our DFT code", "energy_above_hull_meV_per_atom": 54, "magnetic_order": "none"}, "notes_on_the_results": {"notes": ["Within 1.5 eV of the Fermi level the density of states, per eV and atom and averaged over about 0.1 eV, is highest (0.87) at the upper end of that range. Within 1.5 eV of the Fermi level it is lowest (0.28) at +0.95 eV."]}, "run_times": {"this_property": ["Our DFT code, r²SCAN single point with density of states, 2 runs (12 atoms, 6×6×6 k-mesh, 12×12×12 k-mesh for the density of states): 23 to 88 s each on 16 vCPUs.", "Of these, the runs added for the analysis of the shells (methods run: r²SCAN) used 23 vCPU-minutes.", "Of these, the runs added for the analysis of the Fermi level (methods run: r²SCAN) used 6.1 vCPU-minutes.", "A calculation may also rest on runs that weren't added for it."]}}